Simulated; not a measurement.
{"material": "amorphous Si₀.₆Sc₀.₄O₁.₈ on Ge", "family": "amorphous insulators on silicon, germanium and other cubic channels", "design": {"channel": "Ge", "host": "Si", "guest": "Sc", "share": 0.4, "nitrogen": 0}, "what": "band alignment of amorphous Si₀.₆Sc₀.₄O₁.₈ and Ge(001), as the mean of 10 stacks", "method": "A stack is periodic, with two abrupt interfaces on Ge(001), and has no native oxide, interlayer, hydrogen or fixed charge. The insulator has just enough extra anions to take the electrons of the faces' cut bonds. The insulator was melted and quenched between the faces by the learned potential PET-MAD, with every mass set to 25 u, under restraints that keep the channel whole, its back bonds free of anions, the anions apart and the film unpolarised. Then r²SCAN relaxed it for up to about eight steps at one k-point, with the channel's inner planes held, and lined up the two sides by the potentials at their atoms. The insulator's edges are medians over 6 cells of the glass alone, which PET-MAD quenched and r²SCAN relaxed. They are from PBE0 with 1/ε∞ of exact exchange, in one snapshot of PET-MAD's zero-point and 300 K vibrations. The channel's edges are HSE06's at r²SCAN's lattice, with the valence edge raised as spin–orbit coupling raises r²SCAN's. The code is our DFT code, but for the channel's lattice and spin–orbit shift and the glass's ε∞, which are VASP's. The optical permittivity is from r²SCAN in VASP.", "check_against_measurements": {"summary": "This method failed its check, against internal photoemission from one group on 12 channels and photoemission from seven groups on silicon. Between channels, a change in the insulator's conduction edge over the channel's valence edge was 0.68 eV off (root mean square), where 0.5 was allowed and predicting no change gives 0.70. A change of insulator was 0.69 eV off for electrons, against 0.64, and 0.87 for holes, against 0.92. Without silica, both were about twice as far off as predicting no change. Against internal photoemission, the conduction edges of insulators other than silica lay 0.5 eV too low on silicon, on average, and 0.5 eV too high on germanium. Barriers for holes were 0.7 eV too high on average, and Al₂O₃'s and HfO₂'s on silicon 0.9 to 2.3 eV too high. Nine of the alloy channels weren't compared, SiGe among them. The channel's gap, which the barrier for electrons subtracts, is unchecked, as are the density, the permittivity and the bonds.", "properties": {}}, "caveats": ["The potential feels no long-range field, and it sets where the ions near the interface end up, and so the interface's dipole. Melting eight pairs again in r²SCAN moved their mean barriers by up to 0.7 eV, and the standard errors leave that out.", "A stack has a gap if r²SCAN gives it over 0.3 eV at its one k-point. The others are averaged in, and the mean is unsound if they are the majority.", "By our own rule, a cell is partly crystallised if its cations' strongest Bragg peak is over half a perfect crystal's. Glassy ones have 0.15 to 0.4 of it, and some lie between.", "The hybrid's gaps of these glasses can miss those of real films by about 2 eV either way. Silica's is 9.9 eV against a measured 8.9 (Afanas'ev and Stesmans, 2000)."], "percent_of_stacks_with_a_gap": 90.0, "channel_gap_ev": 0.618, "values": {"electron_barrier_ev": 3.606, "hole_barrier_ev": 3.629, "insulator_gap_ev": 7.853, "density_g_cm3": 2.682, "optical_permittivity": 2.716}, "standard_errors_of_sampling": {"electron_barrier_ev": 0.218, "hole_barrier_ev": 0.217, "insulator_gap_ev": 0.087, "density_g_cm3": 0.024, "optical_permittivity": 0.021}, "standard_deviation_between_stacks_ev": 0.656, "with_the_glass_edges_from": {"r2scan": {"electron_barrier_ev": 2.539, "hole_barrier_ev": 1.808}, "hse06": {"electron_barrier_ev": 3.054, "hole_barrier_ev": 2.571}, "dielectric_dependent_pbe0_at_rest": {"electron_barrier_ev": 3.768, "hole_barrier_ev": 3.744}}, "partly_crystallised_but_counted_with_the_rest": {"stacks": "0 of 10", "cells_of_the_glass": "0 of 6"}, "definitions": "The barrier for holes is the channel's valence edge less the insulator's, and that for electrons is the insulator's conduction edge less the channel's. By our own rule, the glass's valence edge passes over one filled level for every 20 anions, which in oxides usually puts it 0.2 to 0.7 eV under the highest, and with nitrogen can put it further. Its conduction edge passes over up to as many empty levels that are spread over fewer than ten atoms.", "run_times": ["r²SCAN and HSE06 on the channel's crystal in our DFT code (8 atoms): 44 s on 16 vCPUs (Intel Xeon).", "melt, quench and vibrations of the glass with PET-MAD, 6 runs (112 atoms): 978 to 3,005 s each on 4 vCPUs (AMD EPYC, Intel Xeon).", "r²SCAN relaxation of the glass in our DFT code, 6 runs (112 atoms): 117 to 459 s each on 16 vCPUs (AMD EPYC).", "levels of the glass in our DFT code, once with HSE06 and twice with dielectric-dependent PBE0, 6 runs (112 atoms): 226 to 379 s each on 16 vCPUs (AMD EPYC, Intel Xeon).", "melt and quench of the insulator on the channel with PET-MAD, 10 runs (244 atoms): 617 to 1,587 s each on 16 vCPUs (AMD EPYC, Intel Xeon).", "r²SCAN relaxation of the stack in our DFT code, 10 runs (244 atoms): 232 to 1,167 s each on 16 vCPUs (AMD EPYC, Intel Xeon)."]}